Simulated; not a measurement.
{"formula": "LaIr3", "space_group": "R-3m", "property": "surface energy and work function", "of": {"face": "(0 1 -1 2)", "termination": "3 Ir, with La at 0.26 Å beneath it as cut"}, "method": {"name": "r²SCAN on a slab", "program": "dft", "known_error": "In our r²SCAN tests, work functions were 0.2 eV too low on average and up to 0.7 (37 faces of 16 crystals), and five elements' mean surface energies within 21% of measurement; compounds' are untested."}, "notes": ["The surface stress is rough: in our test on one face of a metal, it went from 0.8 to 1.9 N/m with the mesh and the thickness.", "The cut breaks 27.7 La–Ir (3.11 to 3.43 Å), 19.8 Ir–Ir (2.60 to 3.11 Å) and 4.0 La–La (3.43 Å) bonds per nm², for the two new faces together.", "The slab is bare and stoichiometric. A learned potential (PET-OMat) chose its cut and starting positions, from which r²SCAN relaxed it, with its middle held. A reconstruction may have been missed, and no other thickness was tried.", "The values leave out spin–orbit coupling."], "values": {"surface_energy_J_per_m2": 1.9, "work_function_eV": 4.02, "tensile_surface_stress_averaged_over_directions_N_per_m": 3.1, "outer_atoms_move_out_from_slab_middle_A": {"Ir": {"least": -0.35, "greatest": -0.2}}}, "structure": {"cell": {"a": 5.388, "c": 26.555}, "sites": [["La", "3a", 0, 0, 0], ["La", "6c", 0, 0, 0.1395], ["Ir", "3b", 0, 0, 0.5], ["Ir", "6c", 0, 0, 0.3313], ["Ir", "18h", 0.164, 0.836, 0.4133]], "relaxed_in": "r²SCAN", "starting_structure": "a calculated one from the Materials Project", "slab": {"atoms": 36, "thickness_A": 13.2, "surface_cell": {"a": 5.39, "b": 9.38, "gamma": 90.0}}}, "ground_state": {"method": "r²SCAN", "program": "dft", "energy_above_hull_meV_per_atom": 4, "magnetic_order": "none"}, "run_times": {"this_property": ["The learned potential PET-OMat, first guess at the structure, which DFT may not use (12 atoms): 8 s on 4 vCPUs (Intel Xeon).", "The learned potential PET-OMat, screening and relaxations of candidate slabs, 3 runs (at most 112 atoms): from 83 s (1 face) to 9.1 min (13 faces) on 16 vCPUs (AMD EPYC), summing to 12 min.", "r²SCAN relaxation in a fixed cell (24 atoms, 49 k-points, cell with vacuum, 5 steps): 4.3 min on 4 vCPUs (AMD EPYC 7R13).", "r²SCAN relaxation in a fixed cell, 3 runs (cell with vacuum): from 44 s (36 atoms, 28 k-points, 7 steps) to 7.2 min (72 atoms, 21 k-points, 6 steps) on 16 vCPUs (Intel Xeon), summing to 9.1 min.", "r²SCAN single point, 6 runs: from 2.6 min (12 atoms, 968 k-points) to 15 min (24 atoms, 528 k-points) on 4 vCPUs (Intel Xeon), summing to 32 min.", "r²SCAN single point, 2 runs: 1.9 min (24 atoms, 660 k-points) and 3.0 min (72 atoms, 44 k-points, cell with vacuum) on 16 vCPUs.", "r²SCAN relaxation in a fixed cell (36 atoms, 28 k-points, cell with vacuum, 6 steps): 1.7 min on 16 vCPUs (AMD EPYC).", "r²SCAN single point, 2 runs: 63 s (12 atoms, 990 k-points) and 2.2 min (36 atoms, 66 k-points, cell with vacuum) on 16 vCPUs (AMD EPYC).", "Together these used 11 vCPU-hours.", "These runs were for 5 cuts of its faces together."]}}